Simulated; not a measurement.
{"material": "Ca(001) on MgO(001) (rock salt structure)", "family": "metal films on ceramics with which they would react", "design": {"metal": "Ca(001)", "substrate": "MgO(001)"}, "interface": "Ca(001) on MgO(001) (rock salt structure)", "metal_structure": "fcc", "model": "A clean film on a clean face, at 0 K. It is strained to a common cell with at least six of its atoms to a layer, and never to a smaller one or a multiple of that, even where the two lattices match, so it usually meets the face at many different sites. The work of adhesion is the work to part them, or twice the metal's surface energy if that is less. The contact angle follows from it by the Young–Dupré equation.", "method": "r²SCAN+rVV10 with PAW at 450 eV, in the DFT code. The learned potential PET-MAD searched for the face's reconstruction and the film's placing, and DFT relaxed the lowest that it found, with the ceramic's lower half held and the film's outer layers rigid. There is no dipole correction. Each material's crystal and surface energy, and an insulator's band edges, were calculated once beforehand, and aren't among this design's timed runs.", "check_against_measurements": {"summary": "This method failed its check. On 45 pairs that would react, changes in the work of adhesion were 1.3 J/m² from those of liquid drops, mostly read at second hand, where 0.45 was allowed and predicting none gives 0.94. Under half of the large changes had the right sign. The drops' works were divided by 0.78, for temperature. A real drop lies on the products of its reaction, while this film lies on the unreacted crystal. The angle was not scored, and the height and any barrier are unchecked.", "properties": {}}, "work_of_adhesion_J_per_m2": 0.36, "work_to_part_J_per_m2": 0.36, "work_to_part_before_sides_relax_J_per_m2": 0.53, "work_to_part_by_PET_MAD_J_per_m2": 0.09, "given_back_as_sides_relax_J_per_m2": {"film": 0.07, "ceramic": 0.09}, "contact_angle_degrees": 110, "metal_surface_energy_J_per_m2": 0.55, "ceramic_surface_energy_mean_of_both_faces_J_per_m2": 1.26, "first_layer_above_highest_ceramic_atom_angstrom": 2.87, "first_layer_to_nearest_ceramic_atom": {"Ca–O": {"least_angstrom": 2.48, "mean_angstrom": 3.21, "film_atoms": 7, "film_atoms_near_the_least": 2, "near_means_within_angstrom": 0.35}, "Ca–Mg": {"least_angstrom": 3.37, "mean_angstrom": 3.51, "film_atoms": 7, "film_atoms_near_the_least": 7, "near_means_within_angstrom": 0.35}}, "in_the_top_angstrom_of_a_cell_of_the_bare_face": "1 O and 1 Mg", "area_angstrom2": 105.6, "film_principal_strains": [0.0455, -0.0625], "angle_as_laid_between_film_shortest_in_plane_bond_and_face_shortest_repeat_degrees": 26.6, "k_mesh": [3, 2, 1], "electron_barrier_with_HSE06_edges_eV": 2.17, "ceramic_HSE06_gap_on_its_mesh_eV": 6.61, "barrier_range_over_the_middle_atoms_eV": 0.46, "barrier_definition": "The bulk's HSE06 conduction edge, lined up on the electrostatic potential at the slab's middle atoms, less the slab's r²SCAN+rVV10 Fermi level. The range is the span of those atoms' line-ups. That span is between single sites of a thin, relaxed slab, and isn't the mean's error. In 173 test designs the innermost atoms alone moved the mean by at most about 0.25 eV.", "bulk_HSE06_and_r2SCAN_edges_seconds_on_16_CPUs": 3, "structure_relaxed_by_PET_MAD": {"cell_angstrom": [[-8.899, 0.0, 0.0], [-2.966, -11.866, 0.0], [0.0, 0.0, 29.019]], "elements": ["O", "O", "O", "O", "O", "O", "O", "O", "O", "O", "O", "O", "Mg", "Mg", "Mg", "Mg", "Mg", "Mg", "Mg", "Mg", "Mg", "Mg", "Mg", "Mg", "O", "O", "O", "O", "O", "O", "O", "O", "O", "O", "O", "O", "Mg", "Mg", "Mg", "Mg", "Mg", "Mg", "Mg", "Mg", "Mg", "Mg", "Mg", "Mg", "O", "O", "O", "O", "O", "O", "O", "O", "O", "O", "O", "O", "Mg", "Mg", "Mg", "Mg", "Mg", "Mg", "Mg", "Mg", "Mg", "Mg", "Mg", "Mg", "O", "O", "O", "O", "O", "O", "O", "O", "O", "O", "O", "O", "Mg", "Mg", "Mg", "Mg", "Mg", "Mg", "Mg", "Mg", "Mg", "Mg", "Mg", "Mg", "Ca", "Ca", "Ca", "Ca", "Ca", "Ca", "Ca", "Ca", "Ca", "Ca", "Ca", "Ca", "Ca", "Ca", "Ca", "Ca", "Ca", "Ca", "Ca", "Ca", "Ca", "Ca", "Ca", "Ca", "Ca", "Ca", "Ca", "Ca"], "positions_angstrom": [[-7.416, -7.416, 5.5], [-7.416, -4.45, 5.5], [-7.416, -1.483, 5.5], [-4.45, -7.416, 5.5], [-4.45, -4.45, 5.5], [-4.45, -1.483, 5.5], [-7.416, -10.383, 5.5], [-10.383, -7.416, 5.5], [-1.483, -4.45, 5.5], [-1.483, -1.483, 5.5], [-4.45, -10.383, 5.5], [-10.383, -10.383, 5.5], [-8.899, -8.9, 5.54], [-8.899, -5.933, 5.54], [-8.899, -2.967, 5.54], [-5.933, -8.9, 5.54], [-5.933, -5.933, 5.54], [-5.933, -2.967, 5.54], [-5.933, -0.0, 5.54], [-2.966, -8.9, 5.54], [-2.966, -5.933, 5.54], [-2.966, -2.967, 5.54], [-2.966, -0.0, 5.54], [0.0, -0.0, 5.54], [-8.899, -8.899, 7.622], [-8.899, -5.933, 7.622], [-8.899, -2.966, 7.622], [-5.933, -8.899, 7.622], [-5.933, -5.933, 7.622], [-5.933, -2.966, 7.622], [-5.933, 0.0, 7.622], [-2.966, -8.899, 7.622], [-2.966, -5.933, 7.622], [-2.966, -2.966, 7.622], [-2.966, 0.0, 7.622], [0.0, 0.0, 7.622], [-7.416, -7.416, 7.622], [-7.416, -4.45, 7.622], [-7.416, -1.483, 7.622], [-4.45, -7.416, 7.622], [-4.45, -4.45, 7.622], [-4.45, -1.483, 7.622], [-7.416, -10.383, 7.622], [-10.383, -7.416, 7.622], [-1.483, -4.45, 7.622], [-1.483, -1.483, 7.622], [-4.45, -10.383, 7.622], [-10.383, -10.383, 7.622], [-7.429, -7.397, 9.756], [-7.423, -4.468, 9.759], [-7.419, -1.483, 9.723], [-4.446, -7.417, 9.723], [-4.441, -4.431, 9.758], [-4.436, -1.502, 9.754], [-7.415, -10.383, 9.711], [-10.361, -7.395, 9.749], [-1.482, -4.45, 9.757], [-1.502, -1.505, 9.748], [-4.445, -10.384, 9.727], [-10.386, -10.38, 9.727], [-8.9, -8.896, 9.72], [-8.887, -5.936, 9.686], [-8.897, -2.965, 9.721], [-5.93, -8.898, 9.711], [-5.936, -5.939, 9.734], [-5.929, -2.961, 9.732], [-5.935, -0.001, 9.71], [-2.96, -8.907, 9.717], [-2.968, -5.935, 9.721], [-2.977, -2.962, 9.686], [-2.964, -0.005, 9.719], [-0.006, 0.009, 9.717], [-8.89, -8.902, 11.825], [-8.904, -5.906, 12.186], [-8.904, -2.967, 11.806], [-5.925, -8.914, 11.812], [-5.922, -5.952, 11.869], [-5.939, -2.946, 11.867], [-5.938, 0.012, 11.812], [-2.952, -8.896, 11.853], [-2.959, -5.931, 11.804], [-2.965, -2.992, 12.181], [-2.968, -0.0, 11.822], [-0.009, -0.001, 11.85], [-7.39, -7.458, 11.923], [-7.39, -4.42, 11.885], [-7.434, -1.467, 11.802], [-4.429, -7.433, 11.808], [-4.472, -4.479, 11.878], [-4.473, -1.444, 11.92], [-7.413, -10.385, 11.759], [-10.389, -7.428, 11.854], [-1.484, -4.449, 11.825], [-1.473, -1.472, 11.856], [-4.456, -10.377, 11.856], [-10.373, -10.389, 11.86], [-12.76, -11.992, 15.246], [-14.85, -15.06, 14.648], [-17.271, -18.399, 15.158], [-19.313, -22.199, 15.286], [-18.362, -14.172, 15.17], [-11.874, -17.554, 14.646], [-14.011, -20.594, 15.257], [-10.169, -11.287, 17.927], [-12.29, -14.723, 17.797], [-14.473, -17.862, 17.799], [-16.602, -21.295, 17.926], [-15.654, -12.981, 17.865], [-17.836, -16.292, 18.047], [-20.01, -19.597, 17.875], [-12.966, -12.054, 20.744], [-15.085, -15.444, 20.744], [-17.204, -18.834, 20.744], [-19.323, -22.224, 20.744], [-18.475, -13.749, 20.744], [-11.695, -17.139, 20.744], [-13.814, -20.529, 20.744], [-10.212, -11.206, 23.518], [-12.33, -14.596, 23.518], [-14.449, -17.986, 23.518], [-16.568, -21.377, 23.518], [-15.721, -12.901, 23.518], [-17.84, -16.291, 23.518], [-19.959, -19.682, 23.518]]}, "structure_relaxed_by_DFT": {"cell_angstrom": [[-8.899, 0.0, 0.0], [-2.966, -11.866, 0.0], [0.0, 0.0, 29.019]], "elements": ["O", "O", "O", "O", "O", "O", "O", "O", "O", "O", "O", "O", "Mg", "Mg", "Mg", "Mg", "Mg", "Mg", "Mg", "Mg", "Mg", "Mg", "Mg", "Mg", "O", "O", "O", "O", "O", "O", "O", "O", "O", "O", "O", "O", "Mg", "Mg", "Mg", "Mg", "Mg", "Mg", "Mg", "Mg", "Mg", "Mg", "Mg", "Mg", "O", "O", "O", "O", "O", "O", "O", "O", "O", "O", "O", "O", "Mg", "Mg", "Mg", "Mg", "Mg", "Mg", "Mg", "Mg", "Mg", "Mg", "Mg", "Mg", "O", "O", "O", "O", "O", "O", "O", "O", "O", "O", "O", "O", "Mg", "Mg", "Mg", "Mg", "Mg", "Mg", "Mg", "Mg", "Mg", "Mg", "Mg", "Mg", "Ca", "Ca", "Ca", "Ca", "Ca", "Ca", "Ca", "Ca", "Ca", "Ca", "Ca", "Ca", "Ca", "Ca", "Ca", "Ca", "Ca", "Ca", "Ca", "Ca", "Ca", "Ca", "Ca", "Ca", "Ca", "Ca", "Ca", "Ca"], "positions_angstrom": [[-7.416, -7.416, 5.5], [-7.416, -4.45, 5.5], [-7.416, -1.483, 5.5], [-4.45, -7.416, 5.5], [-4.45, -4.45, 5.5], [-4.45, -1.483, 5.5], [-7.416, -10.383, 5.5], [-10.383, -7.416, 5.5], [-1.483, -4.45, 5.5], [-1.483, -1.483, 5.5], [-4.45, -10.383, 5.5], [-10.383, -10.383, 5.5], [-8.899, -8.9, 5.54], [-8.899, -5.933, 5.54], [-8.899, -2.967, 5.54], [-5.933, -8.9, 5.54], [-5.933, -5.933, 5.54], [-5.933, -2.967, 5.54], [-5.933, -0.0, 5.54], [-2.966, -8.9, 5.54], [-2.966, -5.933, 5.54], [-2.966, -2.967, 5.54], [-2.966, -0.0, 5.54], [0.0, -0.0, 5.54], [-8.899, -8.899, 7.622], [-8.899, -5.933, 7.622], [-8.899, -2.966, 7.622], [-5.933, -8.899, 7.622], [-5.933, -5.933, 7.622], [-5.933, -2.966, 7.622], [-5.933, 0.0, 7.622], [-2.966, -8.899, 7.622], [-2.966, -5.933, 7.622], [-2.966, -2.966, 7.622], [-2.966, 0.0, 7.622], [0.0, 0.0, 7.622], [-7.416, -7.416, 7.622], [-7.416, -4.45, 7.622], [-7.416, -1.483, 7.622], [-4.45, -7.416, 7.622], [-4.45, -4.45, 7.622], [-4.45, -1.483, 7.622], [-7.416, -10.383, 7.622], [-10.383, -7.416, 7.622], [-1.483, -4.45, 7.622], [-1.483, -1.483, 7.622], [-4.45, -10.383, 7.622], [-10.383, -10.383, 7.622], [-7.429, -7.395, 9.74], [-7.419, -4.467, 9.744], [-7.421, -1.482, 9.708], [-4.446, -7.418, 9.71], [-4.448, -4.433, 9.743], [-4.437, -1.503, 9.739], [-7.416, -10.383, 9.688], [-10.364, -7.396, 9.731], [-1.484, -4.449, 9.737], [-1.503, -1.504, 9.73], [-4.444, -10.383, 9.714], [-10.389, -10.381, 9.714], [-8.904, -8.899, 9.724], [-8.89, -5.935, 9.703], [-8.898, -2.962, 9.724], [-5.929, -8.899, 9.715], [-5.935, -5.943, 9.738], [-5.932, -2.957, 9.738], [-5.938, 0.001, 9.715], [-2.96, -8.91, 9.727], [-2.97, -5.937, 9.724], [-2.977, -2.963, 9.702], [-2.962, -0.001, 9.723], [-0.007, 0.012, 9.726], [-8.896, -8.903, 11.801], [-8.896, -5.906, 12.12], [-8.904, -2.968, 11.776], [-5.932, -8.909, 11.785], [-5.925, -5.957, 11.868], [-5.942, -2.941, 11.861], [-5.935, 0.009, 11.785], [-2.945, -8.9, 11.853], [-2.963, -5.93, 11.775], [-2.975, -2.991, 12.121], [-2.969, 0.002, 11.799], [-0.021, 0.002, 11.847], [-7.398, -7.464, 11.877], [-7.392, -4.412, 11.846], [-7.44, -1.459, 11.792], [-4.427, -7.44, 11.799], [-4.476, -4.486, 11.845], [-4.47, -1.435, 11.874], [-7.415, -10.384, 11.733], [-10.393, -7.426, 11.828], [-1.486, -4.448, 11.81], [-1.472, -1.473, 11.829], [-4.465, -10.368, 11.845], [-10.368, -10.398, 11.849], [-12.743, -11.999, 15.16], [-14.85, -15.092, 14.586], [-17.252, -18.434, 15.12], [-19.318, -22.2, 15.217], [-18.393, -14.141, 15.129], [-11.882, -17.524, 14.588], [-14.038, -20.595, 15.141], [-10.169, -11.282, 17.852], [-12.287, -14.73, 17.729], [-14.472, -17.86, 17.727], [-16.598, -21.295, 17.853], [-15.648, -12.988, 17.79], [-17.83, -16.294, 17.984], [-20.016, -19.591, 17.798], [-12.961, -12.053, 20.683], [-15.08, -15.444, 20.683], [-17.198, -18.834, 20.683], [-19.317, -22.224, 20.683], [-18.47, -13.748, 20.683], [-11.689, -17.139, 20.683], [-13.808, -20.529, 20.683], [-10.206, -11.206, 23.457], [-12.325, -14.596, 23.457], [-14.444, -17.986, 23.457], [-16.563, -21.376, 23.457], [-15.715, -12.901, 23.457], [-17.834, -16.291, 23.457], [-19.953, -19.681, 23.457]]}, "notes_on_the_results": {"warnings": ["The ceramic's top, from which the height is taken, is at its highest O, and 0.27 Å above the bare face's. Of the atoms in its outer 1 Å, 2 of 12 O have risen by 0.27 to 0.28 Å. The rest have kept their heights within 0.1 Å.", "By PET-MAD's energies of known phases, these two would react, by 0.19 eV an atom. This is their contact before any new phase has grown."]}, "run_times": ["search of a film's placings with PET-MAD (124 atoms): 69 s on 16 vCPUs (AMD EPYC).", "r²SCAN+rVV10 relaxation of a slab, 5 runs (28 to 124 atoms): 22 to 352 s each on 16 vCPUs (Intel Xeon).", "r²SCAN+rVV10 levels of a slab (124 atoms): 210 s on 16 vCPUs (Intel Xeon)."]}